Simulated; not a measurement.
{"formula": "LaCrO4(OH)", "space_group": "P2_1/c", "property": "band gap under pressure", "method": {"name": "r²SCAN, from cells of slightly less and more volume with the shape and atoms relaxed, at 0 K", "program": "dft", "known_error": "In our tests of r²SCAN on nine mostly stiff crystals without moments, the gap's dE/d ln V was on average 1.0 eV from the measured one and its dE/dP 7 meV per GPa, though a soft crystal's error per GPa can be many times that."}, "notes": ["The remaining notes are on the crystal's structure and ground state.", "In a chromate or an alkali metal's vanadate, the gap in r²SCAN can be too wide, as four were by 15 to 23% in our tests."], "caution": "Some of these results are doubtful; see the notes after them.", "values": {"gap_slope_with_pressure_meV_per_GPa": -21.8, "gap_slope_with_log_volume_eV": 1.61, "least_direct_gap_slope_with_log_volume_eV": 0.99, "hydrostatic_bulk_modulus_GPa": 73.8}, "structure": {"cell": {"a": 4.729, "b": 13.181, "c": 7.228, "beta": 111.58}, "sites": [["La", "4e", 0.1664, 0.058, 0.2999], ["Cr", "4e", 0.4092, 0.1478, 0.8823], ["O", "4e", 0.1834, 0.0692, 0.9482], ["O", "4e", 0.2302, 0.5812, 0.0515], ["O", "4e", 0.2505, 0.2417, 0.3198], ["O", "4e", 0.2752, 0.6615, 0.4319], ["O", "4e", 0.472, 0.0962, 0.6943], ["H", "4e", 0.2176, 0.6486, -0.0043]], "relaxed_in": "r²SCAN", "starting_structure": "a measured one from the Crystallography Open Database"}, "ground_state": {"method": "r²SCAN", "program": "dft", "energy_above_hull_meV_per_atom": 0, "band_gap_eV": 2.78, "magnetic_order": "none"}, "notes_on_the_results": {"notes": ["With 2% less and more volume (steps of 0.02 in ln V), and the shape and atoms relaxed, the pressure changes by +1.55 and −1.41 GPa, which is a bulk modulus of 73.8 GPa. Each 1% of volume changes a by 0.32%, b by 0.36% and c by 0.31%, and the angles too.", "The r²SCAN gap changes by −32 meV when squeezed and by +33 meV when stretched, so dE/d ln V is 1.61 eV and dE/dP is −21.8 meV per GPa.", "The least direct gap changes by −19 meV when squeezed and by +20 meV when stretched, so its dE/d ln V is 0.99 eV and its dE/dP is −13.5 meV per GPa.", "A slope of under 1 eV in the volume is within the method's error, so even its sign is unsure."]}, "run_times": {"this_property": ["r²SCAN relaxation in a fixed cell, 9 runs (32 atoms, 96 k-points): from 22 s (3 steps) to 85 s (6 steps) on 16 vCPUs, summing to 5.9 min.", "r²SCAN single point with band energies, 3 runs (32 atoms, 24 k-points, bands at 34 k-points): 10 to 22 s each on 16 vCPUs, summing to 46 s.", "Together these used 1.8 vCPU-hours."]}}